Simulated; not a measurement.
{"formula": "La3S4", "space_group": "I-43d", "property": "the elastic constants, and the bulk, shear and Young's moduli", "method": {"name": "small strains, starting from the crystal as relaxed in AM05", "program": "VASP 6.6.1", "run_in": "AM05", "as_run": ["VASP strained the relaxed crystal, in AM05."], "in_general": "The cell is strained slightly along each independent direction, its atoms are relaxed, and the elastic constants are read from the stresses, in the ground state's own method and magnetic order. The moduli are Hill's means for a dense polycrystal at 0 K. They say how a perfect crystal gives at first, and nothing of when it yields or breaks. Our DFT code, VASP or ABINIT gives the forces and stresses, and our own scripts fit the constants to them. Outside our DFT code they also relax the atoms, and they correct VASP's stress for its cutoff."}, "notes": ["VASP strained the relaxed crystal, in AM05."], "values": {"bulk_modulus_in_GPa": 82, "shear_modulus_in_GPa": 35, "Young's_modulus_in_GPa": 93}, "structure": {"cell": {"a": 8.621}, "sites": [["La", "12a", 0.375, 0, 0.25], ["S", "16c", 0.0763, 0.0763, 0.0763]], "relaxed_in": "AM05", "starting_structure": "a measured one from the Crystallography Open Database"}, "notes_on_the_results": {"notes": ["Elastic constants in GPa (atoms relaxed under strains of about 2%): C₁₁ = 130, C₁₂ = 57.9, C₄₄ = 35.0.", "A polycrystal, by Hill's mean: bulk modulus 82.0 GPa, shear modulus 35.5 GPa, Young's modulus 93.0 GPa, Poisson's ratio 0.31."]}, "run_times": {"this_calculation": ["The learned potential PET-OMat, finite-difference Hessian to precondition DFT's relaxation, 2 runs (14 atoms): 9 s each on 4 vCPUs (AMD EPYC).", "VASP, AM05 relaxation in a fixed cell for the elastic constants, 2 runs (14 atoms, 8×8×8 k-mesh): 18 min (4 steps) and 26 min (5 steps) on 16 vCPUs (AMD EPYC).", "Together these used 12 vCPU-hours."]}}